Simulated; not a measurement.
{"case": "Zn in place of Ga at the interface of NiAl(001) on GaAs(001)", "method": "The results below are calculated by density functional theory, and not measured. Each follows the name of its functional. The learned potential PET-MAD relaxed 54 starting structures. From its lowest and displacements of the best, r²SCAN in our DFT code (PAW, 500 eV, Gaussian smearing of 0.1 eV) relaxed 12 to 0.02 eV/Å on a shifted 3×3 k-mesh, and gave the listed sites' values on 5×5. The slab has a dipole correction. Its two ends are held, at the distance that PET-MAD's relaxation or else the clean cell gave, unless r²SCAN's stress across it was over 0.3 GPa and so reset that. HSE06, also in our DFT code, ran on the whole cell at r²SCAN's structures. Its value is its difference from r²SCAN on 2×2, added to r²SCAN's. Taking that on 2×2 with another shift instead moves the energies and shifts that are given by up to 0.10 eV. For 4 of HSE06's sites our DFT code warned that a state with a gap or unpaired electrons might lie lower, which wasn't pursued. Band edges are the bulk crystal's in the same functional, placed in the cell by the potential at its atoms. For the lower density, only each region's lowest site, and any undistorted rival of a distorted one, were relaxed again by r²SCAN in a wider cell, with spin where they had it and values on 3×3. The meshes leave a change of under about 0.03 eV between the densities unresolved. A site has spin only where a moment is given. Nothing has spin–orbit coupling.", "check_against_measurements": "Too few measurements were found to check this method on compounds: r²SCAN missed 5 measured shifts of the barrier, all but one by hydrogen at an unknown density, by 0.06 eV (root mean square), against 0.14 eV for guessing no change. At contacts on Si and Ge the same method failed its checks of both segregation energies and shifts. No measurement tested a segregation or partition energy at a contact on a compound, which site is lowest, the barriers themselves, or any value in HSE06 or at the lower density.", "numerical_checks": "In 24 cases at contacts, r²SCAN single points in VASP came within 0.08 eV of our DFT code's for one segregation energy each and any shift, and a finer k-mesh moved those by up to 0.04 eV. A longer search found no lower site for that energy but for a form of Se in Si that only a dense sheet can take. A slab thinner by a fifth moved four dopants' energies at one contact by up to 0.07 eV from the semiconductor's interior and 0.13 eV from the metal's.", "limits": "This is one ordered interface at 0 K, with one dopant atom in each cell. It has no steps, dislocations, vacancies, clusters or second phases, which can dominate a real sample, and nothing tests whether so much of the dopant would dissolve.", "interface": "Calculated figures here are r²SCAN's, unless another method is named. NiAl (CsCl type, space group Pm-3m, with a = 2.86 Å before straining) is laid with its (001) face on GaAs(001), and its [1 0 0] direction along the semiconductor's [1 0 0]. The semiconductor has r²SCAN's own lattice, and the contact is strained to fit it, by −1.0% both along that direction and across it. This orientation was picked because it fits a small cell, and needn't be the one in which a real film grows. The GaAs ends in a plane of 4 As. The next plane has 8 Al, and the one over it 8 Ni. The bonds from the semiconductor to the contact, up to 1.2 times the sum of the covalent radii, are 8 As–Al of 2.51 Å. The slab has 29 Å of the semiconductor under 15 Å of the contact. The contact's far face is held on the strained crystal's sites, and is bare. The clean slab is calculated without spin, though r²SCAN would give that face moments of up to 0.1 μB an atom. Hydrogen closes 6 of the 8 bonds of the semiconductor's far face, and lone pairs fill the rest. The learned potential PET-MAD searched over where each crystal ends and how the two lie, and r²SCAN relaxed 3 of its lowest structures. The lowest of those was taken, with chemical potentials in the middle of their range. Short anneals with that potential then found no lower arrangement of the same atoms, and in r²SCAN another is only 0.10 eV higher. The search may have missed a lower structure, and kept only abrupt ones, so any mixing or further reaction of the two crystals is left out. The structure wasn't compared with a measured one.", "definitions": "The segregation energy is that of the cell with Zn on the lowest site found at the interface, less that with it on the lowest found in one side's interior, both in place of Ga. It is negative where the dopant prefers the interface, which reaches from about 5.5 Å under the boundary to 3.2 Å over it. The boundary is the height at which GaAs, below, meets NiAl. The energies in sites count from that lowest site at the interface. Every cell is neutral and has one dopant, so in an interior too the dopants form a sheet. Its carriers can pass to the other side, 1 to 2 nm away, so that reference isn't a bulk crystal's at a set Fermi level. The shift is the doped cell's barrier for electrons less the clean cell's, from the electrostatic potential at the deep atoms of each side, so that it includes any band bending in the first 1 to 2 nm. The barrier for holes changes by as much the other way. A barrier lies between the Fermi level and a band edge of bulk GaAs, and is negative where the Fermi level is in that band. It wasn't tried in place of As, Al or Ni or as an interstitial, where it may lie lower.", "warnings": ["HSE06 had a coarse k-mesh here, on which other contacts' shifts were up to about 0.1 eV off.", "Some of these results are doubtful; see the notes after them."], "dopant_density_in_1e14_per_cm2": 1.56, "segregation_energy_eV": {"from the interior of GaAs": {"r2SCAN": -0.61, "HSE06": -0.78}}, "electron_barrier_shift_eV": {"r2SCAN": 0.03, "HSE06": 0.05}, "lowest_site_at_the_interface": {"relaxed_in": "r2SCAN", "place": "the second atomic layer of GaAs", "sort": "in place of Ga", "height_over_the_boundary_A": -2.4, "neighbours": "4 As at 2.42 to 2.57 Å", "replaces_atom": 74}, "barriers_eV": {"r2SCAN": {"clean": {"for electrons": 0.47, "for holes": 0.49}, "doped": {"for electrons": 0.5, "for holes": 0.46}}, "HSE06": {"clean": {"for electrons": 0.73, "for holes": 0.62}, "doped": {"for electrons": 0.78, "for holes": 0.57}}}, "at_a_lower_density_in_r2SCAN": {"dopant_density_in_1e14_per_cm2": 0.78, "segregation_energy_eV": {"from the interior of GaAs": -0.45}, "electron_barrier_shift_eV": 0.19, "neighbours_at_the_interface": "4 As at 2.43 to 2.48 Å"}, "sites": [{"relaxed_in": "r2SCAN", "place": "the interior of GaAs", "sort": "in place of Ga", "height_over_the_boundary_A": -13.8, "neighbours": "4 As at 2.43 Å", "replaces_atom": 39, "counts_as_the_interface": false, "energy_eV": {"r2SCAN": 0.61, "HSE06": 0.78}, "raises_the_upper_ends_levels_against_the_lowers_by_eV": {"r2SCAN": -0.54}}, {"relaxed_in": "r2SCAN", "place": "the sixth atomic layer of GaAs", "sort": "in place of Ga", "height_over_the_boundary_A": -8.2, "neighbours": "4 As at 2.42 to 2.44 Å", "replaces_atom": 43, "counts_as_the_interface": false, "energy_eV": {"r2SCAN": 0.47}, "raises_the_upper_ends_levels_against_the_lowers_by_eV": {"r2SCAN": -0.5}}, {"relaxed_in": "r2SCAN", "place": "the fourth atomic layer of GaAs", "sort": "in place of Ga", "height_over_the_boundary_A": -5.3, "neighbours": "4 As at 2.42 to 2.44 Å", "replaces_atom": 72, "counts_as_the_interface": true, "energy_eV": {"r2SCAN": 0.32, "HSE06": 0.44}, "electron_barrier_shift_eV": {"r2SCAN": 0.49, "HSE06": 0.62}}, {"relaxed_in": "r2SCAN", "place": "the second atomic layer of GaAs", "sort": "in place of Ga", "height_over_the_boundary_A": -2.5, "neighbours": "4 As at 2.42 to 2.49 Å", "replaces_atom": 74, "counts_as_the_interface": true, "energy_eV": {"r2SCAN": 0.04, "HSE06": 0.11}, "electron_barrier_shift_eV": {"r2SCAN": 0.32, "HSE06": 0.38}}, {"relaxed_in": "r2SCAN", "place": "the second atomic layer of GaAs", "sort": "in place of Ga", "height_over_the_boundary_A": -2.4, "neighbours": "4 As at 2.42 to 2.57 Å", "replaces_atom": 74, "counts_as_the_interface": true, "energy_eV": {"r2SCAN": 0.0, "HSE06": 0.0}, "electron_barrier_shift_eV": {"r2SCAN": 0.03, "HSE06": 0.05}}], "change_in_an_electrons_potential_energy": {"about": "In r²SCAN, with the dopant on that lowest site: the median over the other atoms in slices of 4 Å, against the deep atoms of GaAs.", "height_over_the_boundary_A": [-29, -26, -22, -18, -14, -10, -6, -3, 2, 6, 10, 14], "eV": [-0.01, 0.0, 0.0, 0.0, 0.0, 0.0, 0.0, -0.15, -0.09, -0.03, -0.03, -0.03]}, "structures": {"about": "Cartesian positions in Å, both relaxed in r²SCAN. The doped one has the lowest site at the interface, and began with the dopant displaced on a site that was already among the lowest. Atoms count from 1.", "cell": [[8.0141, 0.0, 0.0], [0.0, 8.0141, 0.0], [0.0, 0.0, 59.029]], "boundary_z": 36.98, "held_atoms": [1, 2, 8, 9, 15, 16, 22, 23, 29, 30, 31, 32, 33, 34, 128, 129, 135, 136, 142, 143, 149, 150, 156, 157, 163, 164, 170, 171, 177, 178], "clean": ["As 4.009 6.067 7.325", "Ga 6.186 2.020 8.930", "As 6.012 4.019 10.344", "Ga 0.002 7.994 11.763", "As 0.002 2.004 13.165", "Ga 2.015 6.012 14.598", "As 2.006 0.002 16.016", "As 4.009 1.868 7.710", "Ga 5.839 6.027 8.931", "As 6.013 0.012 10.344", "Ga 0.002 4.027 11.763", "As 0.002 6.011 13.195", "Ga 1.997 2.005 14.598", "As 2.006 4.009 16.016", "As 0.002 5.877 7.713", "Ga 1.832 2.020 8.930", "As 2.006 4.019 10.344", "Ga 4.009 0.020 11.764", "As 4.009 2.004 13.196", "Ga 6.004 6.012 14.598", "As 6.013 0.002 16.016", "As 0.002 2.060 7.324", "Ga 2.179 6.028 8.931", "As 2.005 0.013 10.344", "Ga 4.009 3.987 11.762", "As 4.009 6.010 13.165", "Ga 6.022 2.005 14.598", "As 6.013 4.009 16.016", "H 4.008 4.558 7.197", "H 4.010 0.504 7.068", "H 4.008 2.654 6.430", "H 0.002 6.663 6.432", "H 0.001 4.512 7.073", "H 0.002 0.553 7.190", "Ga 4.010 4.007 17.434", "As 4.010 6.013 18.850", "Ga 6.014 2.006 20.271", "As 6.013 4.009 21.689", "Ga 0.003 0.002 23.107", "As 0.003 2.006 24.525", "Ga 2.007 6.013 25.944", "As 2.007 0.002 27.362", "Ga 4.010 4.010 28.781", "Ga 4.010 0.004 17.434", "As 4.010 2.006 18.854", "Ga 6.012 6.013 20.271", "As 6.013 0.002 21.689", "Ga 0.003 4.010 23.107", "As 0.003 6.013 24.526", "Ga 2.006 2.006 25.944", "As 2.007 4.010 27.362", "Ga 4.010 0.003 28.781", "Ga 0.003 4.011 17.434", "As 0.003 6.013 18.854", "Ga 2.005 2.006 20.271", "As 2.006 4.009 21.689", "Ga 4.010 0.003 23.107", "As 4.010 2.006 24.526", "Ga 6.013 6.013 25.944", "As 6.014 0.002 27.362", "Ga 0.003 4.010 28.781", "Ga 0.003 -0.001 17.434", "As 0.003 2.005 18.850", "Ga 2.007 6.013 20.271", "As 2.006 0.002 21.689", "Ga 4.010 4.009 23.107", "As 4.010 6.013 24.525", "Ga 6.014 2.006 25.944", "As 6.014 4.010 27.362", "Ga 0.003 0.002 28.781", "As 4.010 6.013 30.199", "Ga 6.014 2.006 31.619", "As 6.014 4.010 33.037", "Ga 0.004 0.003 34.463", "As 0.003 2.006 35.909", "As 4.010 2.006 30.199", "Ga 6.014 6.013 31.619", "As 6.014 0.003 33.037", "Ga 0.004 4.010 34.463", "As 0.003 6.013 35.909", "As 0.003 6.013 30.199", "Ga 2.007 2.006 31.618", "As 2.007 4.010 33.037", "Ga 4.011 0.003 34.463", "As 4.011 2.006 35.908", "As 0.003 2.006 30.199", "Ga 2.007 6.013 31.619", "As 2.007 0.003 33.037", "Ga 4.011 4.010 34.463", "As 4.011 6.013 35.909", "Al 7.005 6.987 37.986", "Ni 5.018 7.039 39.406", "Al 7.022 7.010 40.881", "Ni 5.014 7.014 42.309", "Al 5.028 5.044 37.986", "Ni 3.008 4.992 39.406", "Al 5.011 5.021 40.880", "Ni 3.012 5.017 42.309", "Al 7.005 2.980 37.986", "Ni 5.018 3.032 39.406", "Al 7.022 3.003 40.881", "Ni 5.014 3.007 42.309", "Al 5.028 1.037 37.986", "Ni 3.008 0.985 39.406", "Al 5.011 1.014 40.880", "Ni 3.012 1.010 42.309", "Al 2.998 6.987 37.986", "Ni 1.011 7.039 39.406", "Al 3.015 7.010 40.881", "Ni 1.007 7.014 42.309", "Al 1.021 5.044 37.986", "Ni 7.015 4.992 39.406", "Al 1.004 5.021 40.880", "Ni 7.019 5.017 42.309", "Al 2.998 2.980 37.986", "Ni 1.011 3.032 39.406", "Al 3.015 3.003 40.881", "Ni 1.007 3.007 42.309", "Al 1.021 1.037 37.986", "Ni 7.015 0.985 39.406", "Al 1.004 1.014 40.880", "Ni 7.019 1.010 42.309", "Al 7.018 7.020 43.776", "Ni 5.014 7.016 45.250", "Al 7.018 7.018 46.696", "Ni 5.014 7.017 48.143", "Al 7.019 7.016 49.605", "Ni 5.015 7.017 51.077", "Al 7.018 7.017 52.529", "Al 5.015 5.011 43.776", "Ni 3.012 5.015 45.250", "Al 5.015 5.013 46.696", "Ni 3.012 5.014 48.143", "Al 5.014 5.015 49.605", "Ni 3.011 5.014 51.077", "Al 5.015 5.014 52.529", "Al 7.018 3.013 43.776", "Ni 5.014 3.009 45.250", "Al 7.018 3.011 46.696", "Ni 5.014 3.010 48.143", "Al 7.019 3.009 49.605", "Ni 5.015 3.010 51.077", "Al 7.018 3.010 52.529", "Al 5.015 1.004 43.776", "Ni 3.012 1.008 45.250", "Al 5.015 1.006 46.696", "Ni 3.012 1.007 48.143", "Al 5.014 1.008 49.605", "Ni 3.011 1.007 51.077", "Al 5.015 1.007 52.529", "Al 3.011 7.020 43.776", "Ni 1.007 7.016 45.250", "Al 3.011 7.018 46.696", "Ni 1.007 7.017 48.143", "Al 3.012 7.016 49.605", "Ni 1.008 7.017 51.077", "Al 3.011 7.017 52.529", "Al 1.008 5.011 43.776", "Ni 7.019 5.015 45.250", "Al 1.008 5.013 46.696", "Ni 7.019 5.014 48.143", "Al 1.007 5.015 49.605", "Ni 7.018 5.014 51.077", "Al 1.008 5.014 52.529", "Al 3.011 3.013 43.776", "Ni 1.007 3.009 45.250", "Al 3.011 3.011 46.696", "Ni 1.007 3.010 48.143", "Al 3.012 3.009 49.605", "Ni 1.008 3.010 51.077", "Al 3.011 3.010 52.529", "Al 1.008 1.004 43.776", "Ni 7.019 1.008 45.250", "Al 1.008 1.006 46.696", "Ni 7.019 1.007 48.143", "Al 1.007 1.008 49.605", "Ni 7.018 1.007 51.077", "Al 1.008 1.007 52.529"], "doped": ["As 4.009 6.067 7.358", "Ga 6.186 2.020 8.963", "As 5.956 4.005 10.379", "Ga -0.066 7.948 11.801", "As -0.104 1.949 13.207", "Ga 1.895 5.930 14.642", "As 1.847 -0.089 16.063", "As 4.009 1.868 7.744", "Ga 5.839 6.027 8.964", "As 5.958 0.004 10.380", "Ga -0.066 3.981 11.802", "As -0.105 5.957 13.237", "Ga 1.878 1.924 14.643", "As 1.847 3.918 16.064", "As 0.002 5.877 7.746", "Ga 1.832 2.020 8.963", "As 1.951 4.011 10.380", "Ga 3.941 -0.026 11.802", "As 3.902 1.950 13.237", "Ga 5.885 5.930 14.643", "As 5.854 -0.089 16.063", "As 0.002 2.060 7.357", "Ga 2.179 6.028 8.964", "As 1.949 -0.001 10.380", "Ga 3.941 3.941 11.801", "As 3.903 5.956 13.206", "Ga 5.902 1.924 14.642", "As 5.854 3.918 16.064", "H 4.008 4.558 7.230", "H 4.010 0.504 7.101", "H 4.008 2.654 6.463", "H 0.002 6.663 6.465", "H 0.001 4.512 7.106", "H 0.002 0.553 7.224", "Ga 3.838 3.888 17.484", "As 3.798 5.885 18.904", "Ga 5.790 1.851 20.327", "As 5.750 3.846 21.747", "Ga -0.273 -0.190 23.169", "As -0.313 1.806 24.589", "Ga 1.678 5.785 26.011", "As 1.638 -0.233 27.430", "Ga 3.628 3.740 28.854", "Ga 3.838 -0.114 17.485", "As 3.798 1.878 18.907", "Ga 5.788 5.858 20.327", "As 5.750 -0.161 21.748", "Ga -0.273 3.818 23.168", "As -0.313 5.812 24.590", "Ga 1.677 1.780 26.011", "As 1.637 3.774 27.433", "Ga 3.629 -0.264 28.850", "Ga -0.169 3.893 17.485", "As -0.209 5.886 18.908", "Ga 1.781 1.851 20.327", "As 1.743 3.846 21.748", "Ga 3.734 -0.188 23.170", "As 3.695 1.807 24.591", "Ga 5.686 5.784 26.013", "As 5.646 -0.234 27.431", "Ga -0.376 3.747 28.860", "Ga -0.169 -0.119 17.484", "As -0.209 1.878 18.904", "Ga 1.784 5.858 20.327", "As 1.743 -0.161 21.749", "Ga 3.734 3.818 23.169", "As 3.695 5.813 24.591", "Ga 5.686 1.779 26.012", "As 5.647 3.772 27.436", "Ga -0.377 -0.259 28.853", "As 3.588 5.737 30.270", "Ga 5.575 1.690 31.695", "As 5.545 3.717 33.091", "Zn -0.482 -0.509 34.565", "As -0.653 1.563 36.068", "As 3.586 1.727 30.274", "Ga 5.576 5.760 31.693", "As 5.586 -0.292 33.144", "Ga -0.481 3.513 34.497", "As -0.634 5.477 36.088", "As -0.417 5.746 30.277", "Ga 1.575 1.677 31.704", "As 1.534 3.706 33.095", "Ga 3.538 -0.438 34.437", "As 3.382 1.596 36.014", "As -0.417 1.733 30.279", "Ga 1.578 5.752 31.698", "As 1.495 -0.307 33.155", "Ga 3.531 3.569 34.490", "As 3.402 5.618 35.996", "Al 7.135 7.104 38.028", "Ni 5.119 7.097 39.310", "Al 7.102 7.070 40.887", "Ni 5.087 7.065 42.312", "Al 5.166 5.134 37.827", "Ni 3.099 5.063 39.476", "Al 5.093 5.084 40.867", "Ni 3.085 5.069 42.310", "Al 7.139 3.088 38.026", "Ni 5.125 3.114 39.323", "Al 7.104 3.059 40.881", "Ni 5.092 3.061 42.299", "Al 5.158 1.139 37.847", "Ni 3.097 1.050 39.473", "Al 5.094 1.071 40.861", "Ni 3.085 1.056 42.308", "Al 3.115 7.083 38.036", "Ni 1.104 7.090 39.324", "Al 3.098 7.069 40.881", "Ni 1.080 7.063 42.307", "Al 1.159 5.116 37.872", "Ni 7.097 5.067 39.500", "Al 1.088 5.080 40.867", "Ni 7.089 5.067 42.325", "Al 3.121 3.074 38.048", "Ni 1.109 3.095 39.346", "Al 3.102 3.059 40.884", "Ni 1.081 3.059 42.296", "Al 1.150 1.129 37.864", "Ni 7.098 1.047 39.485", "Al 1.087 1.066 40.864", "Ni 7.088 1.058 42.313", "Al 7.079 7.065 43.777", "Ni 5.062 7.050 45.253", "Al 7.057 7.043 46.693", "Ni 5.041 7.035 48.145", "Al 7.034 7.027 49.605", "Ni 5.015 7.017 51.077", "Al 7.018 7.017 52.529", "Al 5.073 5.053 43.776", "Ni 3.061 5.050 45.241", "Al 5.054 5.039 46.694", "Ni 3.039 5.034 48.138", "Al 5.029 5.025 49.605", "Ni 3.011 5.014 51.077", "Al 5.015 5.014 52.529", "Al 7.080 3.052 43.775", "Ni 5.063 3.044 45.251", "Al 7.057 3.038 46.693", "Ni 5.041 3.030 48.151", "Al 7.033 3.020 49.606", "Ni 5.015 3.010 51.077", "Al 7.018 3.010 52.529", "Al 5.075 1.050 43.773", "Ni 3.061 1.045 45.241", "Al 5.054 1.035 46.693", "Ni 3.039 1.026 48.136", "Al 5.029 1.018 49.605", "Ni 3.011 1.007 51.077", "Al 5.015 1.007 52.529", "Al 3.072 7.063 43.776", "Ni 1.058 7.051 45.252", "Al 3.049 7.045 46.693", "Ni 1.035 7.035 48.145", "Al 3.026 7.027 49.605", "Ni 1.008 7.017 51.077", "Al 3.011 7.017 52.529", "Al 1.072 5.053 43.774", "Ni 7.069 5.049 45.235", "Al 1.045 5.039 46.693", "Ni 7.047 5.033 48.137", "Al 1.022 5.025 49.605", "Ni 7.018 5.014 51.077", "Al 1.008 5.014 52.529", "Al 3.073 3.054 43.772", "Ni 1.058 3.044 45.248", "Al 3.049 3.038 46.694", "Ni 1.034 3.030 48.151", "Al 3.026 3.020 49.606", "Ni 1.008 3.010 51.077", "Al 3.011 3.010 52.529", "Al 1.070 1.049 43.771", "Ni 7.069 1.044 45.240", "Al 1.046 1.035 46.693", "Ni 7.047 1.026 48.138", "Al 1.022 1.018 49.605", "Ni 7.018 1.007 51.077", "Al 1.008 1.007 52.529"]}, "notes_on_the_results": {"warnings": ["In r²SCAN a site in the second atomic layer of GaAs is only 0.04 eV over the interface's lowest and gives a shift of +0.32 eV, so the shift hangs on which is taken.", "On some of the other sites r²SCAN's Fermi level reaches a band edge, which limits their shifts.", "In r²SCAN a site about halfway to the interior of GaAs differs from the like site there by −0.14 eV, so that reference depends on its depth or its neighbours.", "In r²SCAN the segregation energy from GaAs changes by +0.16 eV at the lower density, so the main value isn't a lone dopant's."]}, "run_times": ["r²SCAN relaxation in our DFT code, 15 runs (178 atoms): 450 to 1,294 s each on 16 vCPUs (AMD EPYC).", "search of the dopant's sites with the learned potential PET-MAD (178 atoms): 179 s on 16 vCPUs (AMD EPYC).", "r²SCAN single point in our DFT code, 12 runs (178 to 356 atoms): 283 to 641 s each on 32 vCPUs (AMD EPYC).", "HSE06 single point in our DFT code, 7 runs (178 atoms): 226 to 323 s each on 32 vCPUs (AMD EPYC).", "r²SCAN single point in our DFT code, 10 runs (178 atoms): 127 to 175 s each on 16 vCPUs (AMD EPYC).", "run in our DFT code that needed a larger machine, 3 runs (178 atoms): 783 to 1,141 s each on 32 vCPUs (AMD EPYC).", "HSE06 single point in our DFT code, 3 runs (178 atoms): 302 to 1,307 s each on 60 vCPUs (Intel Xeon).", "r²SCAN relaxation in our DFT code, 3 runs (356 atoms): 409 to 707 s each on 32 vCPUs (AMD EPYC).", "r²SCAN band edges of a bulk crystal in our DFT code, 2 runs (2 atoms): 5 to 7 s each on 16 vCPUs (AMD EPYC).", "HSE06 band edges of a bulk crystal in our DFT code (2 atoms): 8 s on 16 vCPUs (AMD EPYC)."]}